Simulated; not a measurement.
{"formula": "TlNpSnCl6", "space_group": "P-31c", "property": "relaxed structure and formation energy", "method": {"name": "r²SCAN+U (U = 1 eV on Np)", "program": "dft", "known_error": "On 18 oxides and halides of Np and Pu in our tests, each left out of the fit of its elements' energies, it missed measured formation enthalpies by 0.04 eV per atom on average, but, partly against estimated enthalpies, it put some halides 0.05 to 0.27 too low."}, "notes": ["A learned potential took the relaxation's first steps, and DFT finished it. No distortion of lower symmetry was looked for, except any that an order of spins or orbitals brings, so the crystal may be unstable against one.", "The values with spin–orbit coupling rest on a further run, with no atom moved and the spins started along c. All the others leave it out.", "The hull is built from a list of measured and predicted phases of these elements, in the same method. Most of those were relaxed by a learned potential and then loosely by DFT, which in a few left the potential's cell as it was.", "The energies of the metals with a U, and of O₂, F₂ and Cl₂, each have a shift that is fitted to measured formation enthalpies.", "In our tests on halides, partly against estimated enthalpies, the method favoured trivalent Np too much, by up to 0.25 eV per atom, which bears on the energy above the hull.", "The formation energy is relative to hcp Tl, Np's fitted energy, grey Sn and Cl₂'s fitted energy.", "Our list of phases has no other structure of this formula, so none was compared.", "The moments on neptunium are the spins alone, without the orbital moment, which opposes the spin and is usually as large or larger. The real moments on neptunium, and their order, may be quite different, or they may vanish.", "Neptunium has no stable isotope, so this crystal is radioactive.", "The formation energy isn't corrected for spin–orbit coupling.", "In our tests on NpO₂ and PuO₂, the gap in r²SCAN+U was 0.9 to 1.4 eV too narrow (against the measured gaps in McCleskey et al., J. Appl. Phys. 113, 013515, 2013).", "With spin–orbit coupling a gap in r²SCAN+U is usually too narrow, so it needn't be nearer the real one than the gap without.", "r²SCAN+U can choose the wrong magnetic order, or give one to a crystal that really has none."], "caution": "Some of these results are doubtful; see the notes after them.", "structure": {"cell": {"a": 7.424, "c": 13.048}, "sites": [["Tl", "2b", 0, 0, 0], ["Np", "2c", "1/3", "2/3", 0.25], ["Sn", "2d", "2/3", "1/3", 0.25], ["Cl", "12i", 0.0077, 0.368, 0.1348]], "relaxed_in": "r²SCAN+U (U = 1 eV on Np)", "before_relaxation": {"source": "a calculated one from the Alexandria database", "space_group": "P-31c", "cell": {"a": 7.403, "c": 13.484}, "sites": [["Tl", "2b", 0, 0, 0], ["Np", "2c", "1/3", "2/3", 0.25], ["Sn", "2d", "2/3", "1/3", 0.25], ["Cl", "12i", 0.0125, 0.3723, 0.1371]]}}, "values": {"formation_energy_eV_per_atom": -1.679, "energy_above_hull_meV_per_atom": 69, "band_gap_eV": 2.75, "gap_is_direct": false, "least_direct_gap_eV": 2.76, "density_g_per_cm3": 4.12, "volume_Å3_per_atom": 34.6, "magnetic_order": "ferromagnetic", "kind_of_order_is_decided_in_this_method": false, "net_moment_μB_per_formula_unit": 4.0, "band_gap_with_spin_orbit_eV": 2.57, "dimensions_of_bonding": 3, "is_polar": false, "nearest_neighbours_Å": {"Np–Cl": 2.77, "Sn–Cl": 2.84, "Tl–Cl": 3.23}, "neighbours": {"Tl": "6 Cl at 3.23 Å [TlCl₆ octahedron, angles 87 to 93°]", "Np": "6 Cl at 2.77 Å [NpCl₆ octahedron, angles 82 to 93°]", "Sn": "6 Cl at 2.84 Å [SnCl₆ octahedron, angles 79 to 95°]", "Cl": "1 Np at 2.77 Å, 1 Sn at 2.84 Å and 1 Tl at 3.23 Å"}, "lowest_mixture_of_other_formulas": [{"formula": "TlSn2Cl5", "space_group": "I4/mcm", "share_of_atoms": 0.444, "formation_energy_eV_per_atom": -1.162, "structure_is_by_analogy": true}, {"formula": "NpCl3", "space_group": "P6_3/m", "share_of_atoms": 0.333, "formation_energy_eV_per_atom": -2.461, "structure_is_from": "the Materials Project"}, {"formula": "Tl2NpCl5", "space_group": "Pnma", "share_of_atoms": 0.222, "formation_energy_eV_per_atom": -1.848, "structure_is_from": "Alexandria"}], "energy_above_that_mixture_meV_per_atom": 69}, "notes_on_the_results": {"notes": ["Through its 6 Cl, Tl shares corners with 6 Np and 6 Sn. Through its 6 Cl, Np shares edges with 3 Sn, and corners with 6 Tl. Through its 6 Cl, Sn shares edges with 3 Np, and corners with 6 Tl.", "The magnetic order is undecided, since the lowest states are too close to rank with confidence. The spins lie 7.4 Å or more apart and hardly couple, so they would be paramagnetic at all but the lowest temperatures.", "Occupations of the f shells' natural orbitals, out of 1 for each spin, with U = 1 eV on Np: Np, majority 1.00 × 4, 0.04, 0.02 × 2 and minority 0.04, 0.03 × 2, 0.01 × 3, 0.00. These 5f orbitals are found without spin–orbit coupling, which would mix them, so the real states are combinations of them.", "The electrons with a U may settle in several states, and this is the lowest that a search found in this cell.", "The band gap is indirect, from M to a point near k = (0.67, −0.33, 0.25). Both edges of the gap belong to the majority spin. The least direct gap within one spin lies at M. Here k is in the reciprocal axes of the conventional cell."]}, "run_times": {"relaxation_and_ground_state": ["The learned potential PET-OMat, first guess at the structure, which DFT may not use (18 atoms): 9 s on 4 vCPUs (Intel Xeon).", "r²SCAN+U single point, 7 runs (18 atoms, spin-polarised): from 29 s (12 k-points, light settings) to 2.2 min (18 k-points) on 4 vCPUs (Intel Xeon), summing to 7.0 min.", "r²SCAN+U single point, 4 runs (36 atoms, spin-polarised, light settings): from 25 s (9 k-points) to 73 s (16 k-points) on 16 vCPUs, summing to 3.1 min.", "r²SCAN+U search for the lowest filling of the orbitals, 2 runs (18 atoms, 2×2×2 k-mesh, spin-polarised, light settings): 30 to 59 s each on 4 vCPUs (Intel Xeon).", "r²SCAN+U relaxation, 3 runs (18 atoms, spin-polarised): from 62 s (75 k-points, 2 steps) to 2.2 min (18 k-points, 9 steps) on 16 vCPUs (Intel Xeon), summing to 4.8 min.", "r²SCAN+U single point with band energies, 3 runs (18 atoms, spin-polarised): from 16 s (12 k-points, bands at 14 k-points) to 55 s (75 k-points, bands at 12 k-points) on 16 vCPUs, summing to 2.0 min.", "r²SCAN+U+SOC single point with band energies, 2 runs (18 atoms, 12 k-points): 3.2 min (bands at 14 k-points) and 16 min (with a search for the band edges over many further k-points) on 16 vCPUs (Intel Xeon).", "Together these used 8.3 vCPU-hours."]}}